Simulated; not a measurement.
{"formula": "Zr4GaC3", "space_group": "P6_3/mmc", "property": "phonon spectrum", "method": {"name": "harmonic phonons by finite displacements in r²SCAN", "program": "Our DFT code for the forces and phonopy 4.13 for the interpolation, with our own scripts for the force constants and sums", "known_error": "In our tests of r²SCAN, 11 of 136 crystals with a measured structure had an imaginary mode, and in 7 crystals whose lowest mode was at 20i to 73i cm⁻¹, VASP's lay within 9 cm⁻¹ of it."}, "notes": ["The electrons are smeared by 0.15 eV, which weakens any anomaly that comes from the Fermi surface.", "The zone's boundary is listed only where a wave doubles the cell.", "The k-points can move a metal's low modes far: in our tests a denser mesh raised one by half in one metal, and made a large imaginary one real in another.", "A negative frequency is an imaginary one.", "Wavevectors q are in the reciprocal axes of the conventional cell."], "caution": "Some of these results are doubtful; see the notes after them.", "values": {"has_imaginary_modes": null, "highest_frequency_cm-1": 644, "optical_frequencies_at_gamma_cm-1": [47, 47, 69, 69, 73, 103, 103, 103, 103, 109, 121, 121, 153, 153, 154, 154, 157, 175, 188, 188, 188, 188, 220, 234, 258, 310, 314, 430, 441, 517, 517, 518, 518, 518, 518, 519, 519, 546, 546, 546, 546, 548, 555, 623, 626], "frequencies_at_zone_boundary_cm-1": {"M": [-7, 1, 66, 67, 170, 171, 175, 177, 182, 182, 184, 189, 191, 197, 198, 205, 213, 213, 213, 214, 218, 229, 251, 251, 256, 258, 268, 272, 298, 300, 494, 495, 507, 510, 521, 521, 525, 526, 526, 526, 540, 541, 568, 570, 601, 603, 644, 644], "L": [-5, -5, 67, 67, 170, 170, 176, 176, 183, 183, 184, 184, 197, 197, 199, 199, 213, 213, 214, 214, 224, 224, 251, 251, 258, 258, 270, 270, 299, 299, 494, 494, 508, 508, 521, 521, 526, 526, 526, 526, 540, 540, 569, 569, 602, 602, 644, 644], "A": [28, 28, 28, 28, 44, 44, 85, 85, 85, 85, 116, 116, 116, 116, 132, 132, 154, 154, 154, 154, 188, 188, 188, 188, 198, 198, 249, 249, 312, 312, 435, 435, 517, 517, 517, 517, 518, 518, 518, 518, 546, 546, 546, 546, 551, 551, 625, 625]}, "dispersion_cm-1": {"(ζ, 0, 0)": {"ζ = 0": [0, 0, 0, 47, 47, 69, 69, 73, 103, 103, 103, 103, 109, 121, 121, 153, 153, 154, 154, 157, 175, 188, 188, 188, 188, 220, 234, 258, 310, 314, 430, 441, 517, 517, 518, 518, 518, 518, 519, 519, 546, 546, 546, 546, 548, 555, 623, 626], "ζ = 1/4": [73, 79, 84, 85, 120, 130, 131, 133, 139, 145, 149, 154, 160, 173, 175, 183, 185, 193, 196, 203, 203, 210, 218, 218, 221, 238, 249, 258, 287, 289, 474, 476, 498, 501, 513, 514, 523, 524, 541, 543, 545, 545, 561, 562, 575, 577, 603, 603], "ζ = 1/2": [-7, 1, 66, 67, 170, 171, 175, 177, 182, 182, 184, 189, 191, 197, 198, 205, 213, 213, 213, 214, 218, 229, 251, 251, 256, 258, 268, 272, 298, 300, 494, 495, 507, 510, 521, 521, 525, 526, 526, 526, 540, 541, 568, 570, 601, 603, 644, 644]}, "(ζ, ζ, 0)": {"ζ = 0": [0, 0, 0, 47, 47, 69, 69, 73, 103, 103, 103, 103, 109, 121, 121, 153, 153, 154, 154, 157, 175, 188, 188, 188, 188, 220, 234, 258, 310, 314, 430, 441, 517, 517, 518, 518, 518, 518, 519, 519, 546, 546, 546, 546, 548, 555, 623, 626], "ζ = 1/3*": [61, 63, 66, 66, 174, 174, 194, 198, 198, 198, 200, 204, 204, 206, 220, 220, 222, 222, 225, 228, 242, 242, 248, 248, 260, 260, 261, 261, 268, 269, 502, 502, 506, 506, 524, 525, 547, 547, 549, 549, 575, 577, 580, 581, 599, 599, 600, 600], "ζ = 1/2": [-7, 1, 66, 67, 170, 171, 175, 177, 182, 182, 184, 189, 191, 197, 198, 205, 213, 213, 213, 214, 218, 229, 251, 251, 256, 258, 268, 272, 298, 300, 494, 495, 507, 510, 521, 521, 525, 526, 526, 526, 540, 541, 568, 570, 601, 603, 644, 644]}, "(0, 0, ζ)": {"ζ = 0": [0, 0, 0, 47, 47, 69, 69, 73, 103, 103, 103, 103, 109, 121, 121, 153, 153, 154, 154, 157, 175, 188, 188, 188, 188, 220, 234, 258, 310, 314, 430, 441, 517, 517, 518, 518, 518, 518, 519, 519, 546, 546, 546, 546, 548, 555, 623, 626], "ζ = 1/4*": [14, 14, 22, 41, 41, 63, 75, 75, 94, 94, 110, 110, 117, 120, 120, 148, 153, 153, 154, 154, 184, 188, 188, 188, 188, 212, 240, 255, 311, 314, 432, 440, 517, 517, 518, 518, 518, 518, 518, 518, 546, 546, 546, 546, 549, 554, 624, 626], "ζ = 1/2": [28, 28, 28, 28, 44, 44, 85, 85, 85, 85, 116, 116, 116, 116, 132, 132, 154, 154, 154, 154, 188, 188, 188, 188, 198, 198, 249, 249, 312, 312, 435, 435, 517, 517, 517, 517, 518, 518, 518, 518, 546, 546, 546, 546, 551, 551, 625, 625]}}, "density_of_states": {"bin_width_cm-1": 40, "percent_of_modes": [1, 5, 4, 6, 18, 15, 10, 3, 0, 0, 0, 1, 9, 15, 8, 4, 0], "percent_imaginary": "<0.1"}, "mean_frequency_cm-1": null, "zero_point_energy_meV_per_atom": null, "vibrational_entropy_J_per_K_mol_atoms": null, "isochoric_heat_capacity_J_per_K_mol_atoms": null}, "structure": {"cell": {"a": 3.348, "c": 24.834}, "sites": [["Zr", "4e", 0, 0, 0.159], ["Zr", "4f", "1/3", "2/3", 0.0529], ["Ga", "2c", "1/3", "2/3", 0.25], ["C", "2a", 0, 0, 0], ["C", "4f", "1/3", "2/3", 0.612]], "relaxed_in": "r²SCAN", "starting_structure": "a calculated one, made by putting other elements into a structure from the Materials Project or the Crystallography Open Database and relaxing it with the learned potential PET-OMat"}, "ground_state": {"method": "r²SCAN", "program": "our DFT code", "energy_above_hull_meV_per_atom": 0, "magnetic_order": "none"}, "notes_on_the_results": {"notes": ["The force constants are from frozen waves at 8 distinct wavevectors, on a superlattice that is at least 13 Å across. The softest waves were calculated again with more k-points. One more wave was calculated, where the interpolation was imaginary.", "It isn't settled whether any mode is imaginary. The lowest calculated mode is 12i cm⁻¹ at q = (1/2, 0, 1/4). That mode's stiffness is within the calculation's noise of zero. It has 93% of its kinetic energy on Ga, and moves the atoms mostly perpendicular to c. Ga moves furthest.", "The sums over the modes don't count as values, since they need every mode to be real, which is in doubt. With every imaginary mode taken as a real one of the same size, the sums over the zone give a mean frequency of 320 cm⁻¹, a zero-point energy of 59.5 meV per atom, and at 298 K an entropy of 21.9 and a heat capacity of 19.9 J/(K·mol of atoms). The lowest gap in the spectrum runs from 314 to 430 cm⁻¹.", "The dispersion's lines are in the reciprocal axes of the conventional cell, and run from Γ up to the wave that doubles the primitive cell. A point with * is interpolated, which is least sure for the lowest branches, and can make a real mode imaginary. Here the interpolation may well make the lowest modes too soft."]}, "run_times": {"this_property": ["Our DFT code, r²SCAN single point (16 atoms, 512 k-points): 31 s on 4 vCPUs (Intel Xeon).", "Our DFT code, r²SCAN single point, 91 runs: from 25 s (16 atoms, 960 k-points) to 19 min (64 atoms, 240 k-points) on 16 vCPUs, summing to 8.1 h.", "phonopy, phonon spectrum and thermal properties from given force constants (16 atoms): 2 s on 4 vCPUs (AMD EPYC).", "phonopy, phonon density of states from given force constants (16 atoms): 2 s on 4 vCPUs (AMD EPYC).", "phonopy, phonon dispersion from given force constants (16 atoms): 2 s on 4 vCPUs (AMD EPYC).", "Together these used 129 vCPU-hours."]}}